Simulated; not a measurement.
{"material": "amorphous Si₀.₆Ta₀.₄O₁.₆N₀.₄ on monolayer WS₂", "family": "amorphous insulators on monolayer channels", "design": {"channel": "WS2", "host": "Si", "guest": "Ta", "share": 0.4, "nitrogen": 0.2}, "what": "band alignment of amorphous Si₀.₆Ta₀.₄O₁.₆N₀.₄ and monolayer WS₂, as the mean of 16 stacks", "method": "A stack is periodic, with one perfect trigonal prismatic sheet of 12 formula units between the two faces of a film of the insulator. The film was melted and quenched alone by the learned potential PET-MAD, with every mass set to 25 u, and four hydrogens on each face, which extra anions balance (two H₂O in an oxide). Restraints kept it within 21 Å, the anions apart, and each hydrogen on an anion near its face. That potential, with D3's dispersion, laid the sheet on the film and set the stack's height. Then r²SCAN+rVV10 relaxed its atoms for up to about eight steps at Γ, and r²SCAN at one other k-point lined up the sheet and the film's middle by the potentials at their atoms. The insulator's edges are medians over 6 cells of the glass alone, which PET-MAD quenched and r²SCAN relaxed. They are from PBE0 with 1/ε∞ of exact exchange, in one snapshot of PET-MAD's zero-point and 300 K vibrations. The sheet is cut from the 2H crystal, as r²SCAN+rVV10 relaxes that. Its edges are the free sheet's in HSE06, each moved as spin–orbit coupling moves r²SCAN's. The code is our DFT code, but for the crystal, the spin–orbit shifts and the glass's ε∞, which are VASP's. The optical permittivity is from r²SCAN in VASP.", "check_against_measurements": {"summary": "This method failed its check, against 20 barriers for holes by photoemission on MoS₂ and WS₂ of one or more layers. A change of insulator was 1.31 eV off (root mean square), where 0.5 was allowed and predicting no change gives 1.28. The values were 1.0 eV off, and the worst, one each of TiO₂ and ZnO, 2.5 eV. Three changes of channel on silica were 0.95 eV off, against 0.57. Six conduction edges by internal photoemission were from 0.4 eV too low to 1.4 eV too high. These figures are from before hydrogen was tethered to the anions in the melt. The channel's gap, which the barrier for electrons subtracts, is unchecked, as are the density, the permittivity and the bonds.", "properties": {}}, "caveats": ["The barriers rest on the dipoles of the film's faces, which the potential and the assumed amount of hydrogen set, and the standard errors leave that out. The potential feels no long-range field, and nothing keeps a film unpolarised. So a stack's barriers are for the film's middle, between faces whose own can differ by 2 eV. An insulator that is grown on a sheet may meet it quite differently, and its screening of the sheet's gap isn't included.", "A stack has a gap if r²SCAN gives it over 0.3 eV at its one k-point. The others are averaged in, and the mean is unsound if they are the majority.", "By our own rule, a cell is partly crystallised if its cations' strongest Bragg peak is over half a perfect crystal's. Glassy ones have 0.15 to 0.4 of it, and some lie between.", "The hybrid's gaps of these glasses can miss those of real films by about 2 eV either way. Silica's is 9.9 eV against a measured 8.9 (Afanas'ev and Stesmans, 2000).", "The quick quench leaves defects in some films, such as molecules of water, or silicon with under four anions."], "against_photoemission": "This very pair wasn't compared. In the check's SiO₂ on monolayer WS₂, the barrier for holes is 0.97 eV above one group's measured value. In the check's SiO₂ on multilayer WS₂, the insulator's conduction edge over the channel's valence edge is 0.59 eV above one group's measured value, and the barrier for holes is 0.85 eV above one group's measured value. Nitrogen moves the valence edge, and this design may miss by another amount.", "percent_of_stacks_with_a_gap": 81.25, "channel_gap_ev": 2.09, "values": {"electron_barrier_ev": 1.044, "hole_barrier_ev": 2.334, "insulator_gap_ev": 5.468, "density_g_cm3": 4.424, "optical_permittivity": 3.121}, "standard_errors_of_sampling": {"electron_barrier_ev": 0.162, "hole_barrier_ev": 0.173, "insulator_gap_ev": 0.139, "density_g_cm3": 0.064, "optical_permittivity": 0.051}, "standard_deviation_between_stacks_ev": 0.534, "with_the_glass_edges_from": {"r2scan": {"electron_barrier_ev": 0.255, "hole_barrier_ev": 1.12}, "hse06": {"electron_barrier_ev": 0.582, "hole_barrier_ev": 1.721}, "dielectric_dependent_pbe0_at_rest": {"electron_barrier_ev": 1.184, "hole_barrier_ev": 2.445}}, "partly_crystallised_but_counted_with_the_rest": {"stacks": "0 of 16", "cells_of_the_glass": "0 of 6"}, "estimate_for_four_sheets": {"how": "No such stack was calculated. Four free sheets' edges are placed by the potentials at their outermost sheet's atoms, in the monolayer's line-up. They are from a 6×6 k-mesh, which can widen the gap by about 0.1 eV.", "electron_barrier_ev": 1.079, "hole_barrier_ev": 2.715, "channel_gap_ev": 1.674}, "definitions": "The barrier for holes is the channel's valence edge less the insulator's, and that for electrons is the insulator's conduction edge less the channel's. By our own rule, the glass's valence edge passes over one filled level for every 20 anions, which in oxides usually puts it 0.2 to 0.7 eV under the highest, and with nitrogen can put it further. Its conduction edge passes over up to as many empty levels that are spread over fewer than ten atoms.", "run_times": ["r²SCAN and HSE06 on the channel in our DFT code, 2 runs (3 to 12 atoms): 22 to 28 s each on 16 vCPUs (AMD EPYC, Intel Xeon).", "melt, quench and vibrations of the glass with PET-MAD, 6 runs (105 atoms): 845 to 952 s each on 4 vCPUs (Intel Xeon).", "r²SCAN relaxation of the glass in our DFT code, 6 runs (105 atoms): 141 to 367 s each on 16 vCPUs (AMD EPYC, Intel Xeon).", "levels of the glass in our DFT code, once with HSE06 and twice with dielectric-dependent PBE0, 6 runs (105 atoms): 187 to 433 s each on 16 vCPUs (AMD EPYC, Intel Xeon).", "melt and quench of the film with PET-MAD, 16 runs (132 atoms): 909 to 2,405 s each on 4 vCPUs (AMD EPYC, Intel Xeon).", "relaxation of the sheet on the film with PET-MAD and D3, 16 runs (168 atoms): 237 to 1,228 s each on 4 vCPUs (AMD EPYC, Intel Xeon).", "r²SCAN+rVV10 relaxation of the stack in our DFT code, 16 runs (168 atoms): 63 to 163 s each on 16 vCPUs (AMD EPYC, Intel Xeon)."]}